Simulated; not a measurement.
{"material": "amorphous Zr₀.₉La₀.₁O₁.₆₇N₀.₁₉ on GaN", "family": "amorphous insulators on GaN and silicon carbide", "design": {"channel": "GaN", "host": "Zr", "guest": "La", "share": 0.1, "nitrogen": 0.1}, "what": "one periodic stack of amorphous Zr₀.₉La₀.₁O₁.₆₇N₀.₁₉ and GaN(0001), with two interfaces", "formula": "Ga120La4Zr33H18N128O69", "method": "Quenched from the melt with the learned potential PET-MAD, and partly relaxed in r²SCAN with the channel's inner planes held. The barriers use this stack's line-up, HSE06 edges for the channel, and dielectric-dependent PBE0 edges for the vibrating glass. The channel is two mirrored halves, whose backs are capped with hydrogen and face each other across a gap.", "check_against_measurements": {"summary": "Barriers for holes were compared with 18 photoemission values from three groups, mostly of simple oxides on GaN. A change of insulator within one group's values was 0.63 eV off, against 1.03 eV for predicting no change, but among the metal oxides alone it was hardly better than predicting no change. Barriers for electrons failed the same check (1.6 eV off, no better than no change), and oxynitrides, the interface's own dipole and the other properties are unchecked.", "properties": {"barrier for holes": {"bar": "missed, with an error in a change of 0.63 eV, where 0.5 was allowed and predicting no change gives 1.03", "least_change_taken_as_resolved": "0.65 eV"}}, "failed": {"barrier for electrons": "an error in a change of 1.63 eV, against a bar of 0.50 and 1.60 for predicting no change"}}, "known_limit": "Against 12 measured cases on GaN and SiC, ten of this method's conduction edges were within about 0.8 eV, as often high as low. MgO's was about 3 eV too low, and that of an oxide of Al and Ti 1.5 eV too high. So a change in the barrier for electrons between insulators was no better than predicting none.", "caveats": ["By our own rule, a cell is partly crystallised if its cations' strongest Bragg peak is over half a perfect crystal's. Glassy ones have 0.15 to 0.4 of it, and some lie between.", "The hybrid's gaps of these glasses can miss those of real films by about 2 eV either way. Silica's is 9.9 eV against a measured 8.9 (Afanas'ev and Stesmans, 2000), and MgO's barriers on GaN are 2.3 eV for holes and 0.1 for electrons, against a measured 1.2 and 2.8 (Supardan and colleagues, 2019)."], "against_photoemission": "This very pair wasn't compared. In the check's ZrO₂ on GaN, the insulator's conduction edge over the channel's valence edge is 0.32 eV below one group's measured value, and the barrier for holes is 0.75 eV above one group's measured value. Nitrogen moves the valence edge, and this design may miss by another amount.", "quench_ps": 13.8, "partly_crystallised": false, "strongest_bragg_peak_of_the_cations": 0.308, "barriers_ev": {"electrons": 0.961, "holes": 0.791}, "r2scan_gap_at_one_k_point_ev": 2.248, "largest_force_left_ev_angstrom": 0.463, "structure_from_learned_potential": {"lattice_angstrom": [[9.567, 5.524, 0.0], [-9.567, 5.524, 0.0], [0.0, 0.0, 45.665]], "sites_fractional": [["Ga", 0.0018, 0.5004, 0.6147], ["Ga", 0.1657, 0.8322, 0.6159], ["Ga", 0.0008, 0.9969, 0.6145], ["Ga", 0.1786, 0.3485, 0.6136], ["Ga", 0.3367, 0.6714, 0.614], ["Ga", 0.3388, 0.1672, 0.6147], ["Ga", 0.5065, 0.5014, 0.6136], ["Ga", 0.666, 0.8307, 0.6146], ["Ga", 0.5037, 0.0009, 0.6141], ["Ga", 0.6701, 0.3355, 0.6149], ["Ga", 0.8377, 0.6687, 0.6146], ["Ga", 0.8376, 0.1681, 0.6138], ["N", 0.1676, 0.6675, 0.6008], ["N", 0.3334, 0.9976, 0.6013], ["N", 0.1699, 0.1712, 0.6025], ["N", 0.3442, 0.5095, 0.5993], ["N", 0.5018, 0.8355, 0.6], ["N", 0.503, 0.3332, 0.6002], ["N", 0.672, 0.6684, 0.6003], ["N", 0.8353, 0.9994, 0.601], ["N", 0.6703, 0.1695, 0.6005], ["N", 0.836, 0.5008, 0.6009], ["N", 0.0029, 0.8334, 0.6001], ["N", 0.0049, 0.3355, 0.6007], ["Ga", 0.1667, 0.667, 0.5578], ["Ga", 0.333, 0.9991, 0.558], ["Ga", 0.1671, 0.1672, 0.5583], ["Ga", 0.3351, 0.5017, 0.557], ["Ga", 0.5002, 0.8335, 0.5574], ["Ga", 0.5005, 0.3333, 0.5575], ["Ga", 0.6676, 0.6671, 0.5575], ["Ga", 0.8335, 0.9996, 0.5578], ["Ga", 0.667, 0.1672, 0.5576], ["Ga", 0.8336, 0.5001, 0.5578], ["Ga", 0.0005, 0.833, 0.5575], ["Ga", 0.0006, 0.3338, 0.5576], ["N", 0.0, 0.5, 0.5435], ["N", 0.1667, 0.8333, 0.5435], ["N", 0.0, 0.0, 0.5435], ["N", 0.1667, 0.3333, 0.5435], ["N", 0.3333, 0.6667, 0.5435], ["N", 0.3333, 0.1667, 0.5435], ["N", 0.5, 0.5, 0.5435], ["N", 0.6667, 0.8333, 0.5435], ["N", 0.5, 0.0, 0.5435], ["N", 0.6667, 0.3333, 0.5435], ["N", 0.8333, 0.6667, 0.5435], ["N", 0.8333, 0.1667, 0.5435], ["Ga", 0.0, 0.5, 0.5007], ["Ga", 0.1667, 0.8333, 0.5007], ["Ga", 0.0, 0.0, 0.5007], ["Ga", 0.1667, 0.3333, 0.5007], ["Ga", 0.3333, 0.6667, 0.5007], ["Ga", 0.3333, 0.1667, 0.5007], ["Ga", 0.5, 0.5, 0.5007], ["Ga", 0.6667, 0.8333, 0.5007], ["Ga", 0.5, 0.0, 0.5007], ["Ga", 0.6667, 0.3333, 0.5007], ["Ga", 0.8333, 0.6667, 0.5007], ["Ga", 0.8333, 0.1667, 0.5007], ["N", 0.1667, 0.6667, 0.4867], ["N", 0.3333, 1.0, 0.4867], ["N", 0.1667, 0.1667, 0.4867], ["N", 0.3333, 0.5, 0.4867], ["N", 0.5, 0.8333, 0.4867], ["N", 0.5, 0.3333, 0.4867], ["N", 0.6667, 0.6667, 0.4867], ["N", 0.8333, 1.0, 0.4867], ["N", 0.6667, 0.1667, 0.4867], ["N", 0.8333, 0.5, 0.4867], ["N", 0.0, 0.8333, 0.4867], ["N", 1.0, 0.3333, 0.4867], ["Ga", 0.1667, 0.6667, 0.4438], ["Ga", 0.3333, 1.0, 0.4438], ["Ga", 0.1667, 0.1667, 0.4438], ["Ga", 0.3333, 0.5, 0.4438], ["Ga", 0.5, 0.8333, 0.4438], ["Ga", 0.5, 0.3333, 0.4438], ["Ga", 0.6667, 0.6667, 0.4438], ["Ga", 0.8333, 1.0, 0.4438], ["Ga", 0.6667, 0.1667, 0.4438], ["Ga", 0.8333, 0.5, 0.4438], ["Ga", 0.0, 0.8333, 0.4438], ["Ga", 1.0, 0.3333, 0.4438], ["N", 0.0, 0.5, 0.4298], ["N", 0.1667, 0.8333, 0.4298], ["N", 0.0, 0.0, 0.4298], ["N", 0.1667, 0.3333, 0.4298], ["N", 0.3333, 0.6667, 0.4298], ["N", 0.3333, 0.1667, 0.4298], ["N", 0.5, 0.5, 0.4298], ["N", 0.6667, 0.8333, 0.4298], ["N", 0.5, 0.0, 0.4298], ["N", 0.6667, 0.3333, 0.4298], ["N", 0.8333, 0.6667, 0.4298], ["N", 0.8333, 0.1667, 0.4298], ["Ga", 0.0, 0.5, 0.3869], ["Ga", 0.1667, 0.8333, 0.3869], ["Ga", 0.0, 0.0, 0.3869], ["Ga", 0.1667, 0.3333, 0.3869], ["Ga", 0.3333, 0.6667, 0.3869], ["Ga", 0.3333, 0.1667, 0.3869], ["Ga", 0.5, 0.5, 0.3869], ["Ga", 0.6667, 0.8333, 0.3869], ["Ga", 0.5, 0.0, 0.3869], ["Ga", 0.6667, 0.3333, 0.3869], ["Ga", 0.8333, 0.6667, 0.3869], ["Ga", 0.8333, 0.1667, 0.3869], ["N", 0.1667, 0.6667, 0.3729], ["N", 0.3333, 1.0, 0.3729], ["N", 0.1667, 0.1667, 0.3729], ["N", 0.3333, 0.5, 0.3729], ["N", 0.5, 0.8333, 0.3729], ["N", 0.5, 0.3333, 0.3729], ["N", 0.6667, 0.6667, 0.3729], ["N", 0.8333, 1.0, 0.3729], ["N", 0.6667, 0.1667, 0.3729], ["N", 0.8333, 0.5, 0.3729], ["N", 0.0, 0.8333, 0.3729], ["N", 1.0, 0.3333, 0.3729], ["H", 0.3333, 1.0, 0.3506], ["H", 0.1667, 0.1667, 0.3506], ["H", 0.3333, 0.5, 0.3506], ["H", 0.5, 0.8333, 0.3506], ["H", 0.6667, 0.6667, 0.3506], ["H", 0.6667, 0.1667, 0.3506], ["H", 0.8333, 0.5, 0.3506], ["H", 0.0, 0.8333, 0.3506], ["H", 1.0, 0.3333, 0.3506], ["Ga", 0.9952, 0.5001, 0.9983], ["Ga", 0.1629, 0.8321, 0.0001], ["Ga", 0.0034, 0.0009, 0.0021], ["Ga", 0.1611, 0.3323, 0.9992], ["Ga", 0.3292, 0.6655, 0.9995], ["Ga", 0.3305, 0.1687, 0.0003], ["Ga", 0.4955, 0.4983, 0.9992], ["Ga", 0.663, 0.8288, 0.0001], ["Ga", 0.4947, 0.9986, 0.9992], ["Ga", 0.6683, 0.3319, 0.9995], ["Ga", 0.8285, 0.6666, 0.0013], ["Ga", 0.8306, 0.1566, 0.9995], ["N", 0.1637, 0.6646, 0.0133], ["N", 0.3292, 0.0001, 0.0135], ["N", 0.1673, 0.1704, 0.0148], ["N", 0.3294, 0.4999, 0.0135], ["N", 0.4973, 0.833, 0.0128], ["N", 0.5013, 0.3344, 0.0133], ["N", 0.66, 0.663, 0.0142], ["N", 0.83, 0.9923, 0.0148], ["N", 0.6644, 0.1618, 0.0131], ["N", 0.8302, 0.4992, 0.0139], ["N", 0.9987, 0.8313, 0.0149], ["N", 0.9935, 0.3314, 0.0127], ["Ga", 0.1661, 0.666, 0.0565], ["Ga", 0.3328, 0.0001, 0.0567], ["Ga", 0.1673, 0.1678, 0.0572], ["Ga", 0.3329, 0.4999, 0.0564], ["Ga", 0.4998, 0.8335, 0.0565], ["Ga", 0.5007, 0.334, 0.0564], ["Ga", 0.6656, 0.6661, 0.057], ["Ga", 0.8328, 0.999, 0.0572], ["Ga", 0.6665, 0.166, 0.0564], ["Ga", 0.8331, 0.4996, 0.0567], ["Ga", 0.0002, 0.833, 0.0573], ["Ga", 0.9993, 0.3333, 0.0561], ["N", 0.0, 0.5, 0.0709], ["N", 0.1667, 0.8333, 0.0709], ["N", 0.0, 0.0, 0.0709], ["N", 0.1667, 0.3333, 0.0709], ["N", 0.3333, 0.6667, 0.0709], ["N", 0.3333, 0.1667, 0.0709], ["N", 0.5, 0.5, 0.0709], ["N", 0.6667, 0.8333, 0.0709], ["N", 0.5, 0.0, 0.0709], ["N", 0.6667, 0.3333, 0.0709], ["N", 0.8333, 0.6667, 0.0709], ["N", 0.8333, 0.1667, 0.0709], ["Ga", 0.0, 0.5, 0.1137], ["Ga", 0.1667, 0.8333, 0.1137], ["Ga", 0.0, 0.0, 0.1137], ["Ga", 0.1667, 0.3333, 0.1137], ["Ga", 0.3333, 0.6667, 0.1137], ["Ga", 0.3333, 0.1667, 0.1137], ["Ga", 0.5, 0.5, 0.1137], ["Ga", 0.6667, 0.8333, 0.1137], ["Ga", 0.5, 0.0, 0.1137], ["Ga", 0.6667, 0.3333, 0.1137], ["Ga", 0.8333, 0.6667, 0.1137], ["Ga", 0.8333, 0.1667, 0.1137], ["N", 0.1667, 0.6667, 0.1278], ["N", 0.3333, 1.0, 0.1278], ["N", 0.1667, 0.1667, 0.1278], ["N", 0.3333, 0.5, 0.1278], ["N", 0.5, 0.8333, 0.1278], ["N", 0.5, 0.3333, 0.1278], ["N", 0.6667, 0.6667, 0.1278], ["N", 0.8333, 1.0, 0.1278], ["N", 0.6667, 0.1667, 0.1278], ["N", 0.8333, 0.5, 0.1278], ["N", 0.0, 0.8333, 0.1278], ["N", 1.0, 0.3333, 0.1278], ["Ga", 0.1667, 0.6667, 0.1706], ["Ga", 0.3333, 1.0, 0.1706], ["Ga", 0.1667, 0.1667, 0.1706], ["Ga", 0.3333, 0.5, 0.1706], ["Ga", 0.5, 0.8333, 0.1706], ["Ga", 0.5, 0.3333, 0.1706], ["Ga", 0.6667, 0.6667, 0.1706], ["Ga", 0.8333, 1.0, 0.1706], ["Ga", 0.6667, 0.1667, 0.1706], ["Ga", 0.8333, 0.5, 0.1706], ["Ga", 0.0, 0.8333, 0.1706], ["Ga", 1.0, 0.3333, 0.1706], ["N", 0.0, 0.5, 0.1846], ["N", 0.1667, 0.8333, 0.1846], ["N", 0.0, 0.0, 0.1846], ["N", 0.1667, 0.3333, 0.1846], ["N", 0.3333, 0.6667, 0.1846], ["N", 0.3333, 0.1667, 0.1846], ["N", 0.5, 0.5, 0.1846], ["N", 0.6667, 0.8333, 0.1846], ["N", 0.5, 0.0, 0.1846], ["N", 0.6667, 0.3333, 0.1846], ["N", 0.8333, 0.6667, 0.1846], ["N", 0.8333, 0.1667, 0.1846], ["Ga", 0.0, 0.5, 0.2275], ["Ga", 0.1667, 0.8333, 0.2275], ["Ga", 0.0, 0.0, 0.2275], ["Ga", 0.1667, 0.3333, 0.2275], ["Ga", 0.3333, 0.6667, 0.2275], ["Ga", 0.3333, 0.1667, 0.2275], ["Ga", 0.5, 0.5, 0.2275], ["Ga", 0.6667, 0.8333, 0.2275], ["Ga", 0.5, 0.0, 0.2275], ["Ga", 0.6667, 0.3333, 0.2275], ["Ga", 0.8333, 0.6667, 0.2275], ["Ga", 0.8333, 0.1667, 0.2275], ["N", 0.1667, 0.6667, 0.2415], ["N", 0.3333, 1.0, 0.2415], ["N", 0.1667, 0.1667, 0.2415], ["N", 0.3333, 0.5, 0.2415], ["N", 0.5, 0.8333, 0.2415], ["N", 0.5, 0.3333, 0.2415], ["N", 0.6667, 0.6667, 0.2415], ["N", 0.8333, 1.0, 0.2415], ["N", 0.6667, 0.1667, 0.2415], ["N", 0.8333, 0.5, 0.2415], ["N", 0.0, 0.8333, 0.2415], ["N", 1.0, 0.3333, 0.2415], ["H", 0.3333, 1.0, 0.2639], ["H", 0.1667, 0.1667, 0.2639], ["H", 0.3333, 0.5, 0.2639], ["H", 0.5, 0.8333, 0.2639], ["H", 0.6667, 0.6667, 0.2639], ["H", 0.6667, 0.1667, 0.2639], ["H", 0.8333, 0.5, 0.2639], ["H", 0.0, 0.8333, 0.2639], ["H", 1.0, 0.3333, 0.2639], ["Zr", 0.5055, 0.1809, 0.9355], ["Zr", 0.9663, 0.3363, 0.7915], ["O", 0.6707, 0.3433, 0.6562], ["O", 0.0452, 0.2586, 0.8249], ["Zr", 0.7077, 0.4048, 0.8083], ["O", 0.8418, 0.6685, 0.6556], ["O", 0.9883, 0.9425, 0.8016], ["O", 0.3537, 0.4971, 0.7678], ["Zr", 0.4781, 0.6645, 0.9333], ["Zr", 0.5082, 0.1616, 0.6808], ["Zr", 0.1216, 0.0107, 0.888], ["O", 0.2633, 0.8753, 0.7661], ["Zr", 0.692, 0.7782, 0.7256], ["La", 0.1452, 0.7173, 0.8047], ["Zr", 0.4781, 0.437, 0.7438], ["O", 0.7543, 0.6031, 0.8198], ["N", 0.6245, 0.6539, 0.7642], ["O", 0.3533, 0.5034, 0.9074], ["Zr", 0.8799, 0.3229, 0.6869], ["O", 0.307, 0.6576, 0.7139], ["O", 0.0819, 0.7352, 0.7117], ["O", 0.6603, 0.8124, 0.9575], ["N", 0.0945, 0.0196, 0.7186], ["O", 0.9763, 0.5128, 0.958], ["Zr", 0.6926, 0.518, 0.6831], ["O", 0.6795, 0.6411, 0.8836], ["O", 0.6727, 0.3071, 0.9589], ["O", 0.4889, 0.0042, 0.8482], ["O", 0.0058, 0.4924, 0.6558], ["O", 0.0171, 0.0126, 0.9624], ["O", 0.1586, 0.1907, 0.9027], ["O", 0.8504, 0.5135, 0.9034], ["Zr", 0.16, 0.6526, 0.6809], ["O", 0.8262, 0.9645, 0.7019], ["O", 0.4577, 0.8109, 0.7951], ["N", 0.6873, 0.1727, 0.7045], ["O", 0.6419, 0.8277, 0.6542], ["N", 0.4718, 0.3084, 0.9053], ["O", 0.4571, 0.9943, 0.9583], ["Zr", 0.3935, 0.5501, 0.6796], ["O", 0.5464, 0.3285, 0.7102], ["Zr", 0.2543, 0.0306, 0.7441], ["Zr", 0.6313, 0.0008, 0.8834], ["Zr", 0.6039, 0.0218, 0.8072], ["N", 0.3912, 0.0169, 0.7165], ["O", 0.8034, 0.0325, 0.9052], ["O", 0.8932, 0.4331, 0.8207], ["Zr", 0.9111, 0.0497, 0.823], ["O", 0.4766, 0.8259, 0.907], ["O", 0.1651, 0.3365, 0.9591], ["O", 0.3547, 0.1644, 0.6553], ["Zr", 0.4942, 0.6495, 0.7985], ["N", 0.3072, 0.3947, 0.7111], ["O", 0.9997, 0.2392, 0.7049], ["Zr", 0.413, 0.8675, 0.7387], ["O", 0.8256, 0.3438, 0.7599], ["O", 0.6421, 0.4181, 0.7664], ["O", 0.5722, 0.0298, 0.7599], ["Zr", 0.3122, 0.8398, 0.9301], ["O", 0.952, 0.9655, 0.8606], ["La", 0.2264, 0.4104, 0.86], ["Zr", 0.1862, 0.4449, 0.7379], ["O", 0.6004, 0.342, 0.8496], ["O", 0.4721, 0.5063, 0.9583], ["O", 0.1786, 0.596, 0.8441], ["N", 0.0973, 0.5327, 0.7704], ["O", 0.8114, 0.1157, 0.7928], ["O", 0.052, 0.483, 0.711], ["O", 0.3875, 0.2203, 0.7569], ["Zr", 0.3024, 0.3262, 0.9336], ["O", 0.7248, 0.8114, 0.8195], ["O", 0.2581, 0.0889, 0.8545], ["O", 0.0148, 0.9777, 0.6547], ["O", 0.821, 0.4656, 0.7058], ["O", 0.5635, 0.8536, 0.7134], ["O", 0.5645, 0.5814, 0.707], ["Zr", 0.6799, 0.9917, 0.6787], ["O", 0.3193, 0.0057, 0.9057], ["O", 0.5258, 0.0177, 0.6547], ["O", 0.7291, 0.0277, 0.8442], ["O", 0.3248, 0.6719, 0.6553], ["Zr", 0.8516, 0.9485, 0.9394], ["O", 0.9635, 0.8498, 0.9123], ["Zr", 0.9668, 0.6752, 0.9362], ["O", 0.8249, 0.7101, 0.7101], ["Zr", 0.8252, 0.7526, 0.8537], ["O", 0.9871, 0.7162, 0.8527], ["O", 0.8302, 0.6841, 0.9612], ["O", 0.9506, 0.6815, 0.7734], ["Zr", 0.9557, 0.5567, 0.7415], ["O", 0.4199, 0.5279, 0.8317], ["Zr", 0.9633, 0.0852, 0.7348], ["Zr", 0.6169, 0.2279, 0.7456], ["O", 0.8323, 0.1178, 0.96], ["O", 0.0245, 0.3969, 0.8873], ["Zr", 0.8251, 0.7604, 0.7853], ["O", 0.3441, 0.692, 0.9574], ["O", 0.5947, 0.1952, 0.8002], ["O", 0.1545, 0.812, 0.9589], ["O", 0.1394, 0.7022, 0.9059], ["La", 0.1734, 0.1966, 0.6771], ["Zr", 0.6514, 0.4485, 0.8878], ["Zr", 0.4483, 0.1433, 0.8674], ["O", 0.8268, 0.9105, 0.7568], ["La", 0.8756, 0.2985, 0.928], ["O", 0.3498, 0.1979, 0.9596], ["Zr", 0.9955, 0.8326, 0.6849], ["Zr", 0.0335, 0.5706, 0.8727], ["N", 0.6257, 0.1686, 0.8994], ["O", 0.2286, 0.3964, 0.6531], ["O", 0.5233, 0.5057, 0.6544], ["O", 0.836, 0.1673, 0.6547], ["O", 0.0632, 0.2613, 0.7616], ["O", 0.1396, 0.804, 0.657]]}, "structure_after_r2scan": {"lattice_angstrom": [[9.567, 5.524, 0.0], [-9.567, 5.524, 0.0], [0.0, 0.0, 45.665]], "sites_fractional": [["Ga", 0.0004, 0.4989, 0.615], ["Ga", 0.1646, 0.8304, 0.6164], ["Ga", 0.9984, 0.9932, 0.6144], ["Ga", 0.1763, 0.344, 0.6133], ["Ga", 0.3349, 0.6691, 0.6138], ["Ga", 0.3349, 0.1662, 0.616], ["Ga", 0.5062, 0.5008, 0.6143], ["Ga", 0.6655, 0.8315, 0.6151], ["Ga", 0.5017, 0.0, 0.6151], ["Ga", 0.6687, 0.3345, 0.6168], ["Ga", 0.8358, 0.6659, 0.6156], ["Ga", 0.8364, 0.1665, 0.615], ["N", 0.1657, 0.6657, 0.6007], ["N", 0.3322, 0.9976, 0.6019], ["N", 0.1671, 0.1674, 0.6021], ["N", 0.3431, 0.5068, 0.5994], ["N", 0.5008, 0.8352, 0.6003], ["N", 0.5017, 0.3315, 0.6011], ["N", 0.6715, 0.6684, 0.6008], ["N", 0.8345, 0.9992, 0.601], ["N", 0.6695, 0.1688, 0.6015], ["N", 0.8338, 0.4986, 0.6013], ["N", 0.001, 0.83, 0.6003], ["N", 0.003, 0.3338, 0.6009], ["Ga", 0.1663, 0.6669, 0.5579], ["Ga", 0.3329, 0.9992, 0.5585], ["Ga", 0.1668, 0.1666, 0.5583], ["Ga", 0.3353, 0.5015, 0.5572], ["Ga", 0.5002, 0.8338, 0.5577], ["Ga", 0.5005, 0.3329, 0.5581], ["Ga", 0.6677, 0.6673, 0.558], ["Ga", 0.8333, 0.9999, 0.558], ["Ga", 0.667, 0.1674, 0.5583], ["Ga", 0.833, 0.4997, 0.5582], ["Ga", 0.0001, 0.8323, 0.5578], ["Ga", 0.0001, 0.3334, 0.5578], ["N", 0.0, 0.5, 0.5435], ["N", 0.1667, 0.8333, 0.5435], ["N", 0.0, 0.0, 0.5435], ["N", 0.1667, 0.3333, 0.5435], ["N", 0.3333, 0.6667, 0.5435], ["N", 0.3333, 0.1667, 0.5435], ["N", 0.5, 0.5, 0.5435], ["N", 0.6667, 0.8333, 0.5435], ["N", 0.5, 0.0, 0.5435], ["N", 0.6667, 0.3333, 0.5435], ["N", 0.8333, 0.6667, 0.5435], ["N", 0.8333, 0.1667, 0.5435], ["Ga", 0.0, 0.5, 0.5007], ["Ga", 0.1667, 0.8333, 0.5007], ["Ga", 0.0, 0.0, 0.5007], ["Ga", 0.1667, 0.3333, 0.5007], ["Ga", 0.3333, 0.6667, 0.5007], ["Ga", 0.3333, 0.1667, 0.5007], ["Ga", 0.5, 0.5, 0.5007], ["Ga", 0.6667, 0.8333, 0.5007], ["Ga", 0.5, 0.0, 0.5007], ["Ga", 0.6667, 0.3333, 0.5007], ["Ga", 0.8333, 0.6667, 0.5007], ["Ga", 0.8333, 0.1667, 0.5007], ["N", 0.1667, 0.6667, 0.4867], ["N", 0.3333, 1.0, 0.4867], ["N", 0.1667, 0.1667, 0.4867], ["N", 0.3333, 0.5, 0.4867], ["N", 0.5, 0.8333, 0.4867], ["N", 0.5, 0.3333, 0.4867], ["N", 0.6667, 0.6667, 0.4867], ["N", 0.8333, 1.0, 0.4867], ["N", 0.6667, 0.1667, 0.4867], ["N", 0.8333, 0.5, 0.4867], ["N", 0.0, 0.8333, 0.4867], ["N", 1.0, 0.3333, 0.4867], ["Ga", 0.1667, 0.6667, 0.4438], ["Ga", 0.3333, 1.0, 0.4438], ["Ga", 0.1667, 0.1667, 0.4438], ["Ga", 0.3333, 0.5, 0.4438], ["Ga", 0.5, 0.8333, 0.4438], ["Ga", 0.5, 0.3333, 0.4438], ["Ga", 0.6667, 0.6667, 0.4438], ["Ga", 0.8333, 1.0, 0.4438], ["Ga", 0.6667, 0.1667, 0.4438], ["Ga", 0.8333, 0.5, 0.4438], ["Ga", 0.0, 0.8333, 0.4438], ["Ga", 1.0, 0.3333, 0.4438], ["N", 0.0, 0.5, 0.4298], ["N", 0.1667, 0.8333, 0.4298], ["N", 0.0, 0.0, 0.4298], ["N", 0.1667, 0.3333, 0.4298], ["N", 0.3333, 0.6667, 0.4298], ["N", 0.3333, 0.1667, 0.4298], ["N", 0.5, 0.5, 0.4298], ["N", 0.6667, 0.8333, 0.4298], ["N", 0.5, 0.0, 0.4298], ["N", 0.6667, 0.3333, 0.4298], ["N", 0.8333, 0.6667, 0.4298], ["N", 0.8333, 0.1667, 0.4298], ["Ga", 0.0, 0.5, 0.3869], ["Ga", 0.1667, 0.8333, 0.3869], ["Ga", 0.0, 0.0, 0.3869], ["Ga", 0.1667, 0.3333, 0.3869], ["Ga", 0.3333, 0.6667, 0.3869], ["Ga", 0.3333, 0.1667, 0.3869], ["Ga", 0.5, 0.5, 0.3869], ["Ga", 0.6667, 0.8333, 0.3869], ["Ga", 0.5, 0.0, 0.3869], ["Ga", 0.6667, 0.3333, 0.3869], ["Ga", 0.8333, 0.6667, 0.3869], ["Ga", 0.8333, 0.1667, 0.3869], ["N", 0.1667, 0.6667, 0.3729], ["N", 0.3333, 1.0, 0.3729], ["N", 0.1667, 0.1667, 0.3729], ["N", 0.3333, 0.5, 0.3729], ["N", 0.5, 0.8333, 0.3729], ["N", 0.5, 0.3333, 0.3729], ["N", 0.6667, 0.6667, 0.3729], ["N", 0.8333, 1.0, 0.3729], ["N", 0.6667, 0.1667, 0.3729], ["N", 0.8333, 0.5, 0.3729], ["N", 0.0, 0.8333, 0.3729], ["N", 1.0, 0.3333, 0.3729], ["H", 0.3333, 1.0, 0.3506], ["H", 0.1667, 0.1667, 0.3506], ["H", 0.3333, 0.5, 0.3506], ["H", 0.5, 0.8333, 0.3506], ["H", 0.6667, 0.6667, 0.3506], ["H", 0.6667, 0.1667, 0.3506], ["H", 0.8333, 0.5, 0.3506], ["H", 0.0, 0.8333, 0.3506], ["H", 1.0, 0.3333, 0.3506], ["Ga", 0.9957, 0.4976, 0.9989], ["Ga", 0.1635, 0.8302, 0.9995], ["Ga", 0.0001, 0.0006, 0.0002], ["Ga", 0.1624, 0.3316, 0.9983], ["Ga", 0.331, 0.6646, 0.9993], ["Ga", 0.3319, 0.1666, 0.9997], ["Ga", 0.4968, 0.4974, 0.9995], ["Ga", 0.666, 0.831, 0.999], ["Ga", 0.4955, 0.9976, 0.9988], ["Ga", 0.6666, 0.3303, 0.9988], ["Ga", 0.8307, 0.6678, 0.9989], ["Ga", 0.8277, 0.1587, 0.9999], ["N", 0.1646, 0.6634, 0.0133], ["N", 0.3288, 0.9977, 0.0134], ["N", 0.166, 0.1674, 0.0137], ["N", 0.3302, 0.4987, 0.0134], ["N", 0.4995, 0.8324, 0.0127], ["N", 0.5006, 0.3331, 0.0135], ["N", 0.6639, 0.6641, 0.0134], ["N", 0.8308, 0.9944, 0.0143], ["N", 0.6619, 0.1623, 0.0139], ["N", 0.8306, 0.5005, 0.013], ["N", 0.9989, 0.8318, 0.0136], ["N", 0.9959, 0.3311, 0.0131], ["Ga", 0.1664, 0.666, 0.0564], ["Ga", 0.3327, 0.9998, 0.0564], ["Ga", 0.1668, 0.1672, 0.0565], ["Ga", 0.3327, 0.4997, 0.0563], ["Ga", 0.5004, 0.8336, 0.0562], ["Ga", 0.5006, 0.3336, 0.0564], ["Ga", 0.6665, 0.6664, 0.0564], ["Ga", 0.8329, 0.9991, 0.0568], ["Ga", 0.666, 0.166, 0.0564], ["Ga", 0.8327, 0.5001, 0.0562], ["Ga", 0.9999, 0.8332, 0.0565], ["Ga", 0.9998, 0.3332, 0.0562], ["N", 0.0, 0.5, 0.0709], ["N", 0.1667, 0.8333, 0.0709], ["N", 0.0, 0.0, 0.0709], ["N", 0.1667, 0.3333, 0.0709], ["N", 0.3333, 0.6667, 0.0709], ["N", 0.3333, 0.1667, 0.0709], ["N", 0.5, 0.5, 0.0709], ["N", 0.6667, 0.8333, 0.0709], ["N", 0.5, 0.0, 0.0709], ["N", 0.6667, 0.3333, 0.0709], ["N", 0.8333, 0.6667, 0.0709], ["N", 0.8333, 0.1667, 0.0709], ["Ga", 0.0, 0.5, 0.1137], ["Ga", 0.1667, 0.8333, 0.1137], ["Ga", 0.0, 0.0, 0.1137], ["Ga", 0.1667, 0.3333, 0.1137], ["Ga", 0.3333, 0.6667, 0.1137], ["Ga", 0.3333, 0.1667, 0.1137], ["Ga", 0.5, 0.5, 0.1137], ["Ga", 0.6667, 0.8333, 0.1137], ["Ga", 0.5, 0.0, 0.1137], ["Ga", 0.6667, 0.3333, 0.1137], ["Ga", 0.8333, 0.6667, 0.1137], ["Ga", 0.8333, 0.1667, 0.1137], ["N", 0.1667, 0.6667, 0.1278], ["N", 0.3333, 1.0, 0.1278], ["N", 0.1667, 0.1667, 0.1278], ["N", 0.3333, 0.5, 0.1278], ["N", 0.5, 0.8333, 0.1278], ["N", 0.5, 0.3333, 0.1278], ["N", 0.6667, 0.6667, 0.1278], ["N", 0.8333, 1.0, 0.1278], ["N", 0.6667, 0.1667, 0.1278], ["N", 0.8333, 0.5, 0.1278], ["N", 0.0, 0.8333, 0.1278], ["N", 1.0, 0.3333, 0.1278], ["Ga", 0.1667, 0.6667, 0.1706], ["Ga", 0.3333, 1.0, 0.1706], ["Ga", 0.1667, 0.1667, 0.1706], ["Ga", 0.3333, 0.5, 0.1706], ["Ga", 0.5, 0.8333, 0.1706], ["Ga", 0.5, 0.3333, 0.1706], ["Ga", 0.6667, 0.6667, 0.1706], ["Ga", 0.8333, 1.0, 0.1706], ["Ga", 0.6667, 0.1667, 0.1706], ["Ga", 0.8333, 0.5, 0.1706], ["Ga", 0.0, 0.8333, 0.1706], ["Ga", 1.0, 0.3333, 0.1706], ["N", 0.0, 0.5, 0.1846], ["N", 0.1667, 0.8333, 0.1846], ["N", 0.0, 0.0, 0.1846], ["N", 0.1667, 0.3333, 0.1846], ["N", 0.3333, 0.6667, 0.1846], ["N", 0.3333, 0.1667, 0.1846], ["N", 0.5, 0.5, 0.1846], ["N", 0.6667, 0.8333, 0.1846], ["N", 0.5, 0.0, 0.1846], ["N", 0.6667, 0.3333, 0.1846], ["N", 0.8333, 0.6667, 0.1846], ["N", 0.8333, 0.1667, 0.1846], ["Ga", 0.0, 0.5, 0.2275], ["Ga", 0.1667, 0.8333, 0.2275], ["Ga", 0.0, 0.0, 0.2275], ["Ga", 0.1667, 0.3333, 0.2275], ["Ga", 0.3333, 0.6667, 0.2275], ["Ga", 0.3333, 0.1667, 0.2275], ["Ga", 0.5, 0.5, 0.2275], ["Ga", 0.6667, 0.8333, 0.2275], ["Ga", 0.5, 0.0, 0.2275], ["Ga", 0.6667, 0.3333, 0.2275], ["Ga", 0.8333, 0.6667, 0.2275], ["Ga", 0.8333, 0.1667, 0.2275], ["N", 0.1667, 0.6667, 0.2415], ["N", 0.3333, 1.0, 0.2415], ["N", 0.1667, 0.1667, 0.2415], ["N", 0.3333, 0.5, 0.2415], ["N", 0.5, 0.8333, 0.2415], ["N", 0.5, 0.3333, 0.2415], ["N", 0.6667, 0.6667, 0.2415], ["N", 0.8333, 1.0, 0.2415], ["N", 0.6667, 0.1667, 0.2415], ["N", 0.8333, 0.5, 0.2415], ["N", 0.0, 0.8333, 0.2415], ["N", 1.0, 0.3333, 0.2415], ["H", 0.3333, 1.0, 0.2639], ["H", 0.1667, 0.1667, 0.2639], ["H", 0.3333, 0.5, 0.2639], ["H", 0.5, 0.8333, 0.2639], ["H", 0.6667, 0.6667, 0.2639], ["H", 0.6667, 0.1667, 0.2639], ["H", 0.8333, 0.5, 0.2639], ["H", 0.0, 0.8333, 0.2639], ["H", 1.0, 0.3333, 0.2639], ["Zr", 0.5124, 0.1718, 0.9338], ["Zr", 0.981, 0.3548, 0.7953], ["O", 0.6707, 0.3437, 0.6584], ["O", 0.065, 0.2771, 0.8264], ["Zr", 0.7186, 0.4218, 0.8099], ["O", 0.8366, 0.6583, 0.6566], ["O", 0.9971, 0.9872, 0.7882], ["O", 0.3299, 0.4853, 0.7659], ["Zr", 0.4854, 0.6615, 0.9334], ["Zr", 0.4869, 0.1536, 0.6819], ["Zr", 0.1671, 0.0231, 0.8864], ["O", 0.2687, 0.8885, 0.7687], ["Zr", 0.6736, 0.7719, 0.7269], ["La", 0.1547, 0.7359, 0.8074], ["Zr", 0.4527, 0.4185, 0.7448], ["O", 0.7746, 0.6184, 0.8227], ["N", 0.6133, 0.6464, 0.7673], ["O", 0.3759, 0.4991, 0.9066], ["Zr", 0.8713, 0.3232, 0.6874], ["O", 0.2921, 0.6211, 0.709], ["O", 0.0784, 0.7361, 0.7122], ["O", 0.6636, 0.8011, 0.9574], ["N", 0.0683, 0.0043, 0.7194], ["O", 0.9768, 0.5012, 0.9582], ["Zr", 0.6808, 0.517, 0.6847], ["O", 0.703, 0.6765, 0.8913], ["O", 0.6664, 0.3065, 0.9588], ["O", 0.4971, 0.9768, 0.8493], ["O", 0.9998, 0.4899, 0.656], ["O", 0.9957, 0.9991, 0.9601], ["O", 0.1831, 0.1962, 0.9007], ["O", 0.8524, 0.5106, 0.9009], ["Zr", 0.1585, 0.6496, 0.6808], ["O", 0.8105, 0.9663, 0.7065], ["O", 0.4771, 0.8342, 0.7898], ["N", 0.6823, 0.172, 0.7045], ["O", 0.6485, 0.8383, 0.6546], ["N", 0.4838, 0.3056, 0.9061], ["O", 0.4574, 0.9854, 0.9584], ["Zr", 0.3755, 0.5313, 0.6801], ["O", 0.5358, 0.3279, 0.7112], ["Zr", 0.2328, 0.0264, 0.7455], ["Zr", 0.6371, 0.9809, 0.8834], ["Zr", 0.6216, 0.034, 0.8105], ["N", 0.3835, 0.0279, 0.7183], ["O", 0.8002, 0.9861, 0.9052], ["O", 0.9054, 0.4471, 0.827], ["Zr", 0.9355, 0.0662, 0.823], ["O", 0.4739, 0.8122, 0.9073], ["O", 0.1656, 0.3298, 0.958], ["O", 0.3406, 0.1639, 0.6567], ["Zr", 0.4579, 0.6369, 0.7934], ["N", 0.2882, 0.3727, 0.7109], ["O", 0.9886, 0.2411, 0.7101], ["Zr", 0.4439, 0.9168, 0.7455], ["O", 0.8244, 0.3741, 0.7696], ["O", 0.6069, 0.3952, 0.771], ["O", 0.5873, 0.0868, 0.7653], ["Zr", 0.3144, 0.8298, 0.9296], ["O", 0.007, 0.9862, 0.8565], ["La", 0.2464, 0.4195, 0.8607], ["Zr", 0.1629, 0.4281, 0.7349], ["O", 0.623, 0.3821, 0.8524], ["O", 0.4763, 0.5002, 0.9589], ["O", 0.1869, 0.5959, 0.8422], ["N", 0.102, 0.5446, 0.7708], ["O", 0.8254, 0.1361, 0.795], ["O", 0.0358, 0.4848, 0.7112], ["O", 0.3416, 0.2169, 0.7581], ["Zr", 0.3125, 0.3215, 0.9339], ["O", 0.7844, 0.8443, 0.8255], ["O", 0.3046, 0.0979, 0.8537], ["O", 0.001, 0.9649, 0.6546], ["O", 0.7988, 0.4514, 0.7139], ["O", 0.5439, 0.8529, 0.7163], ["O", 0.5473, 0.5743, 0.7087], ["Zr", 0.6727, 0.9911, 0.6808], ["O", 0.3204, 0.9954, 0.9086], ["O", 0.5175, 0.0177, 0.6559], ["O", 0.7539, 0.0417, 0.8455], ["O", 0.3186, 0.6636, 0.6541], ["Zr", 0.852, 0.881, 0.9338], ["O", 0.9813, 0.8402, 0.9058], ["Zr", 0.9794, 0.6555, 0.9344], ["O", 0.8098, 0.707, 0.7102], ["Zr", 0.8636, 0.7739, 0.8591], ["O", 0.0201, 0.7346, 0.8515], ["O", 0.8444, 0.6929, 0.9574], ["O", 0.9499, 0.6982, 0.775], ["Zr", 0.9661, 0.5748, 0.7442], ["O", 0.4355, 0.5514, 0.8307], ["Zr", 0.9486, 0.0725, 0.7428], ["Zr", 0.6492, 0.2713, 0.7418], ["O", 0.8142, 0.1332, 0.9608], ["O", 0.0437, 0.3987, 0.8862], ["Zr", 0.8182, 0.7699, 0.7879], ["O", 0.3466, 0.6829, 0.9578], ["O", 0.6005, 0.2016, 0.8178], ["O", 0.154, 0.7999, 0.9586], ["O", 0.1402, 0.6871, 0.9054], ["La", 0.1308, 0.1811, 0.679], ["Zr", 0.6523, 0.4713, 0.8911], ["Zr", 0.5037, 0.163, 0.8608], ["O", 0.7797, 0.9032, 0.7601], ["La", 0.8921, 0.2852, 0.9282], ["O", 0.3512, 0.1887, 0.9592], ["Zr", 0.9873, 0.8257, 0.6857], ["Zr", 0.0268, 0.5508, 0.8686], ["N", 0.6308, 0.1496, 0.898], ["O", 0.2188, 0.3837, 0.6527], ["O", 0.5258, 0.5073, 0.655], ["O", 0.838, 0.166, 0.6562], ["O", 0.0528, 0.2643, 0.764], ["O", 0.1392, 0.8033, 0.6572]]}, "definitions": "The barrier for holes is the channel's valence edge less the insulator's, and that for electrons is the insulator's conduction edge less the channel's. By our own rule, the glass's valence edge passes over one filled level for every 20 anions, which in oxides usually puts it 0.2 to 0.7 eV under the highest, and with nitrogen can put it further. Its conduction edge passes over up to as many empty levels that are spread over fewer than ten atoms.", "run_times": ["r²SCAN and HSE06 on the channel's crystal (4 atoms): 11 s on 16 vCPUs (Intel Xeon).", "melt, quench and vibrations of the glass with PET-MAD, 6 runs (100 atoms): 1,982 to 2,131 s each on 4 vCPUs (AMD EPYC).", "r²SCAN relaxation of the glass in the DFT code, 6 runs (100 atoms): 198 to 574 s each on 16 vCPUs (AMD EPYC, Intel Xeon).", "levels of the glass in the DFT code, once with HSE06 and twice with dielectric-dependent PBE0, 6 runs (100 atoms): 245 to 696 s each on 16 vCPUs (AMD EPYC, Intel Xeon).", "melt and quench of the insulator on the channel with PET-MAD, 10 runs (282 atoms): 666 to 2,297 s each on 16 vCPUs (AMD EPYC, Intel Xeon).", "r²SCAN relaxation of the stack in the DFT code, 10 runs (372 atoms): 451 to 1,053 s each on 16 vCPUs (AMD EPYC, Intel Xeon)."]}